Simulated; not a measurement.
{"formula": "CsBa2SnS4Cl", "space_group": "P2_1/c", "property": "relaxed structure and ground state", "method": {"name": "rev-vdW-DF2", "program": "VASP 6.6.1", "in_general": "The crystal is relaxed with density functional theory in VASP, a plane-wave PAW code, using rev-vdW-DF2, a nonlocal van der Waals functional, with spin. DFT starts from a learned potential's guess (PET-MAD or PET-OMat) where that lies near the starting structure, and from the starting structure too where the guess goes far. A few collinear magnetic orders are tried wherever a moment survives, and the relaxation keeps the starting symmetry unless such an order lowers it. All this is at 0 K, for perfectly ordered crystals, without zero-point energy, spin–orbit coupling or a Hubbard U. VASP gives the energies, forces and stresses, and our own optimiser moves the atoms and the cell, with the stress corrected for the finite cutoff."}, "values": {"volume_Å3_per_atom": 30.72, "density_g_per_cm3": 4.14, "formation_energy_eV_per_atom": -1.691, "band_gap_eV": 2.5, "least_direct_gap_eV": 2.5, "magnetic_order": "none"}, "structure": {"cell": {"a": 9.992, "b": 8.844, "c": 12.515, "beta": 90.83}, "sites": [["Cs", "4e", 0.022, 0.0844, 0.3274], ["Ba", "4e", 0.2473, 0.6035, 0.4774], ["Ba", "4e", 0.4806, 0.0936, 0.321], ["Sn", "4e", 0.258, 0.1881, 0.5989], ["S", "4e", 0.0592, 0.1733, 0.0569], ["S", "4e", 0.2827, 0.1284, 0.7866], ["S", "4e", 0.2848, 0.5399, 0.9976], ["S", "4e", 0.4469, 0.1556, 0.0611], ["Cl", "4e", 0.2829, 0.6719, 0.7261]], "relaxed_in": "rev-vdW-DF2", "starting_structure": "a measured one from the Crystallography Open Database", "before_relaxation": {"space_group": "P2_1/c", "cell": {"a": 9.946, "b": 8.793, "c": 12.532, "beta": 90.75}, "sites": [["Cs", "4e", 0.0214, 0.0842, 0.3283], ["Ba", "4e", 0.2477, 0.602, 0.4766], ["Ba", "4e", 0.4796, 0.0921, 0.3224], ["Sn", "4e", 0.2576, 0.1886, 0.5996], ["S", "4e", 0.0596, 0.1749, 0.0592], ["S", "4e", 0.2813, 0.1278, 0.7847], ["S", "4e", 0.2826, 0.5386, 0.9997], ["S", "4e", 0.4465, 0.1598, 0.0626], ["Cl", "4e", 0.2836, 0.6718, 0.726]]}}, "measured": ["Measured at 153 K: a = 9.946 Å, b = 8.793 Å, c = 12.532 Å and β = 90.75° (Li et al., Journal of Solid State Chemistry, 2015; COD 1561913). The relaxed volume is 0.9% larger. In the measured cell, the relaxed fractional coordinates put every atom within 0.05 Å of its measured place."], "notes_on_the_results": {"notes": ["Relaxed CsBa₂SnS₄Cl: space group P2_1/c, 36 atoms in the primitive cell, 30.72 Å³ per atom, 4.14 g/cm³", "Neighbours: Cs has 7 S at 3.50 to 4.00 Å, 2 Cl at 3.69 and 3.78 Å and 1 Sn at 3.82 Å. Ba1 has 6 S at 3.13 to 3.25 Å and 2 Cl at 3.19 and 3.74 Å. Ba2 has 6 S at 3.18 to 3.75 Å, 2 Cl at 3.21 and 3.28 Å and 1 Sn at 3.74 Å [1 more S at 4.20 Å]. Sn has 4 S (2 at 2.39, 1 at 2.40 and 1 at 2.42 Å) [SnS₄ tetrahedron, angles 104 to 114°]. S1 has 1 Sn at 2.39 Å, 2 Ba at 3.15 and 3.25 Å and 3 Cs (1 at 3.50, 1 at 3.60 and 1 at 4.00 Å). S2 and S3 have 1 Sn at 2.40 to 2.42 Å, 3 Ba at 3.17 to 3.37 Å and 2 Cs at 3.53 to 3.84 Å. S4 has 1 Sn at 2.39 Å and 4 Ba (3 at 3.13 to 3.31 and 1 at 3.75 Å). Cl has 4 Ba (3 at 3.19 to 3.28 and 1 at 3.74 Å) and 2 Cs at 3.69 and 3.78 Å.", "Formation energy: −1.691 eV per atom, from bcc Cs (space group Im-3m), bcc Ba (space group Im-3m), grey Sn (space group Fd-3m), orthorhombic S₈ (space group Fddd) and Cl₂ molecules.", "Magnetism: no moments survive from a start with parallel spins.", "Band gap (rev-vdW-DF2): 2.50 eV, direct, at Γ."]}, "run_times": {"this_calculation": ["The learned potential PET-MAD, first guess at the structure, which DFT may not use (36 atoms): 11 s on 4 vCPUs (Intel Xeon).", "VASP, rev-vdW-DF2 single point, 2 runs (36 atoms): 4.2 min (4 k-points, spin-polarised, light settings) and 12 min (24 k-points) on 32 vCPUs (AMD EPYC).", "The learned potential PET-OMat, finite-difference Hessian to precondition DFT's relaxation (36 atoms): 13 s on 4 vCPUs (Intel Xeon).", "VASP, rev-vdW-DF2 relaxation (36 atoms, 4 k-points, 4 steps): 13 min on 32 vCPUs (AMD EPYC).", "VASP, rev-vdW-DF2 single point with band energies (36 atoms, 12 k-points, bands at 68 k-points): 27 min on 32 vCPUs (AMD EPYC).", "Together these used 30 vCPU-hours."]}}